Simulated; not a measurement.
{"series": "Knocking atoms off Si(111), with one H on each top Si atom, then modified (H replaced by I: 6 in the cell, or 5.2 per nm²), along the normal", "what_changes": "the kicked atoms", "about": "These values are gathered from the members' own records, and the series may have further members that aren't given here. A pair of members is compared in the methods that have both. The methods disagree on it if two put it in opposite orders, each by more than any stated margin, and it's otherwise too close to tell if one is within that margin. Signs are counted likewise. A percentage is null where the mean size is within the margin. Agreement between methods doesn't show that they're right.", "quantities": [{"quantity": "the least kick that takes it off, in eV", "methods_and_checks": ["Molecular dynamics in r²SCAN in VASP, on few k-points, with each threshold found to within 3%. Where surfaces are compared, each has one site, chosen for its few bonds to the host, and beside a foreign atom if any is. It needn't be the easiest site. A group's atoms all get the same velocity, and the threshold for a recoil of just one of them could be quite different. A sample was searched again in other functionals. Three thresholds in r²SCAN were checked against electron-beam damage. A threshold's largest part is the energy to free an atom, which was checked by 24 elements' cohesive energies, without zero-point or spin–orbit terms. In r²SCAN those are a mean of 0.36 eV (6%) off, and the differences between elements 0.51 eV (25%), of which 94% have the right sign. The three thresholds meet the marks that were set beforehand, but those differences miss theirs, of 20%, so a comparison between elemental solids is rough."], "members": [{"member": "I from atom 66, with 1 bond to Si", "r²SCAN": 3.63}, {"member": "SiI from atom 54, with 3 bonds to Si", "note": "Si leaves. A weaker kick tears the group apart, so this doesn't show how strongly its leading atom is held. Its own record lists doubts.", "r²SCAN": 28.4}]}, {"quantity": "the frozen removal energy, in eV", "methods_and_checks": ["In VASP, on few k-points. The energy to take the kicked atoms far away with every atom frozen, theirs and the slab's, as single points on the r²SCAN structure. The slab and the free atoms are each neutral, and each the lowest that a few starting spins led to. The other methods start from r²SCAN's electronic states, and only rVV10 has long-range dispersion. Nothing relaxes, so it's more than a desorption energy. It can't be measured."], "members": [{"member": "I from atom 66, with 1 bond to Si", "r²SCAN": 2.75, "r²SCAN+rVV10": 2.98, "PBEsol": 3.07, "RPBE": 2.29, "HSE06": 2.72}, {"member": "SiI from atom 54, with 3 bonds to Si", "note": "Its own record lists doubts.", "r²SCAN": 5.98, "r²SCAN+rVV10": 6.35, "PBEsol": 5.9, "RPBE": 4.81, "HSE06": 6.08}], "agreement": {"margin": 0.1, "all methods": {"on_each_member's_sign": {"agree": 2, "disagree": 0}, "on_each_pair's_order": {"agree": 1, "disagree": 0}}, "r²SCAN+rVV10 against r²SCAN": {"on_each_member's_sign": {"agree": 2, "disagree": 0}, "on_each_pair's_order": {"agree": 1, "disagree": 0}, "mean_difference": 0.3, "mean_absolute_difference_as_percent_of_the_mean_size": 6.9, "mean_absolute_difference_in_changes_between_members_as_percent_of_their_mean_size": 4.3}, "PBEsol against r²SCAN": {"on_each_member's_sign": {"agree": 2, "disagree": 0}, "on_each_pair's_order": {"agree": 1, "disagree": 0}, "mean_difference": 0.12, "mean_absolute_difference_as_percent_of_the_mean_size": 4.6, "mean_absolute_difference_in_changes_between_members_as_percent_of_their_mean_size": 12.4}, "RPBE against r²SCAN": {"on_each_member's_sign": {"agree": 2, "disagree": 0}, "on_each_pair's_order": {"agree": 1, "disagree": 0}, "mean_difference": -0.815, "mean_absolute_difference_as_percent_of_the_mean_size": 18.7, "mean_absolute_difference_in_changes_between_members_as_percent_of_their_mean_size": 22.0}, "HSE06 against r²SCAN": {"on_each_member's_sign": {"agree": 2, "disagree": 0}, "on_each_pair's_order": {"agree": 1, "disagree": 0}, "mean_difference": 0.035, "mean_absolute_difference_as_percent_of_the_mean_size": 1.5, "mean_absolute_difference_in_changes_between_members_as_percent_of_their_mean_size": 4.0}}}]}